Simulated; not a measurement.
{"formula": "Tl2TiGe3O9", "space_group": "P6_3/m", "property": "lattice thermal conductivity", "of": {"temperature_K": 300}, "method": {"name": "the phonons' Boltzmann equation by relaxation times, with three-phonon and isotope scattering, and wave-like tunnelling between branches, on forces from r²SCAN", "program": "The DFT code and phono3py 4.13, with our own scripts for the force constants", "known_error": "In our tests near 300 K, some in PBEsol, crystals that were too anharmonic for this method or had imaginary modes came out at 0.3 to 4 times the measured value."}, "notes": ["An element's sites are numbered in the order in which the structure lists them.", "Wavevectors q are in the reciprocal axes of the conventional cell.", "The vibrations are calculated without spin–orbit coupling, which can shift them with such heavy atoms.", "The remaining notes are on the crystal's structure and ground state.", "In a wide-gap oxide of Ti, V, Nb, Ta, Mo or W, the gap in r²SCAN is typically 0 to 15% below the measured edge of absorption, by our tests."], "caution": "Some of these results are doubtful; see the notes after them.", "values": {"conductivity_W_per_m_K": null}, "structure": {"cell": {"a": 6.991, "c": 10.364}, "sites": [["Tl", "4f", "1/3", "2/3", 0.0553], ["Ti", "2b", 0, 0, 0], ["Ge", "6h", 0.3669, 0.1221, 0.25], ["O", "6h", 0.476, 0.4108, 0.25], ["O", "12i", 0.0027, 0.7716, 0.6078]], "relaxed_in": "r²SCAN", "starting_structure": "a measured one from the Crystallography Open Database"}, "ground_state": {"method": "r²SCAN", "program": "dft", "energy_above_hull_meV_per_atom": 2, "magnetic_order": "none"}, "notes_on_the_results": {"notes": ["The conductivity isn't settled, since the fitted force constants give imaginary phonons, among them one of 5i cm⁻¹ at q = (3/7, 1/7, 0) (in the Brillouin zone of P6_3/m), with 63% of its kinetic energy on Tl and 27% on O (20% on O2), which may be the fit's error or a real instability.", "With the imaginary modes simply left out, phono3py gives 0.94 W/(m K) at 300 K, as a mean over directions, with principal values from 0.74 to 1.4. That is by relaxation times and tunnelling, and without four-phonon scattering. It may be far off, and counts as no value. In our test in DFT, five real crystals with modes of up to 110i cm⁻¹ came out at 0.3 to 1.9 times their measured conductivities.", "Its harmonic spectrum, by frozen waves, leaves it unsettled whether any mode is imaginary. The lowest came out at 4i cm⁻¹ at q = (2/5, 0, 0)."]}, "run_times": {"this_property": ["Drawing of randomly displaced supercells: 2 s on 4 vCPUs (Intel Xeon).", "r²SCAN single point, 42 runs: from 12 s (150 atoms, 1 k-point) to 43 s (150 atoms, 6 k-points) on 16 vCPUs, summing to 15 min.", "r²SCAN single point, 10 runs: from 16 s (90 atoms, 1 k-point) to 26 s (120 atoms, 1 k-point) on 4 vCPUs (AMD EPYC), summing to 3.6 min.", "r²SCAN DFPT permittivity and Born charges with their ground state (30 atoms, 48 k-points, further k-points of its own for the field's response): 26 s on 16 vCPUs (AMD EPYC).", "phono3py, harmonic phonons, after a fit of force constants to given forces (30 atoms, 245 q-points): 99 s on 16 vCPUs (AMD EPYC).", "phono3py, phonon Boltzmann transport by relaxation times with three-phonon scattering, after a fit of force constants to given forces (30 atoms, 245 q-points): 3.9 min on 16 vCPUs (AMD EPYC).", "Together these used 5.8 vCPU-hours."]}}